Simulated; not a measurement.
{"material": "amorphous SiO₂/largely crystalline HfO₂ with an oxide layer of In", "family": "dipole layers between amorphous silica and largely crystalline hafnia", "design": {"dopant": "In", "codopant": null, "share": 50}, "added_cations_1e14_per_cm2": {"In": 7.26}, "method": "Learned potentials made this structure. NEP89 quenched the two films, and PET-MAD relaxed them, and then, with every mass set to 25 u, melted the middle of the stack at 5000 K, held it at 3200 K for 4.5 ps, cooled it to 1400 K in 9 ps and then to 100 K, and relaxed it. r²SCAN at 500 eV (PAW, Γ point, dipole correction) then relaxed it for up to 12 steps, towards 0.12 eV/Å. Atoms tagged 0 stayed where the potentials put them, and those tagged 2 moved as one body. The undoped stacks' and crystalline oxides' values were calculated beforehand in the DFT code, with the same PAW files. A threshold shift is the vacuum step of a blank, which is the same stack with a layer of HfO₂, less this stack's.", "check_against_measurements": "This method missed its check: for six elements, differences between mean shifts were 0.32 V off, where 0.25 was allowed and predicting no change gives 0.44. That supports a large change's direction, and not its size. The other quantities are unchecked. No measured shift was compared for In.", "limits": "There is no silicon channel, gate metal or fixed charge, and the layer was put at the interface by hand. The potentials have no explicit long-range electrostatics. PET-MAD's energies favour large dipoles more than r²SCAN's do, so it probably exaggerates differences between layers. The slab's free faces can set its gap. The melt's height is fixed by an assumed volume for each oxide, which the added thickness mostly repeats.", "note": "This is one small glass. Its step scatters from glass to glass by 0.6 to 1.2 V, depending on the layer, so only the mean of many is a prediction. A state's shares are as the DFT code divides it among the atoms, and another division would give other shares.", "zero_of_the_shifts": "The blank only adds HfO₂ to HfO₂, which should shift nothing, yet its vacuum step lies 0.26 ± 0.05 V from that of the stack with no layer, for an unknown cause. So the zero of these shifts is unsure by about that much, and those from the blank were mostly more negative than the measured ones. This layer's mean shift is negative from the blank and positive from the stack with no layer, so the calculation doesn't show which way it moves a threshold.", "threshold_shift_of_all_cells_V": {"mean": -0.026, "standard_error": 0.066, "cells": 124, "mean_from_the_stack_with_no_layer": 0.25}, "r2SCAN": {"vacuum_step_hafnia_less_silica_eV": -1.906, "slab_gap_eV": 1.75, "highest_filled_state_shares": {"O": 0.95, "Si": 0.05, "Hf": 0.0, "In": 0.0}, "lowest_empty_state_shares": {"O": 0.5, "Si": 0.02, "Hf": 0.02, "In": 0.45}, "threshold_shift_V": 0.537, "largest_force_left_eV_per_angstrom": 0.727, "dopants": {"In": {"effective_coordination_number": 4.93, "oxygen_bond_angstrom": 2.15, "share_of_its_oxygens_on_Si": 0.38, "share_of_its_oxygens_on_Hf": 0.54}}, "Si_O_Si_bridges": 44, "oxygens_on_one_Si": 9, "O_O_bonds": 0}, "structure_from_the_learned_potentials": {"cell_angstrom": [10.5, 10.5, 29.0], "elements": "O O Si O O O O Si Si O O Si O O O Si O O Si Si Si O O Si O O O Si O O Si Si O O O O O Si Si O O O Si Si O O Si O O Si O O O O O O O O O Si O Si Si O O O O Si Si O O Si Hf O O O Hf Hf O O O Hf O Hf O Hf Hf O O Hf Hf O O O O Hf O O O O Hf Hf O Hf Hf O O O O O O O O O Hf Hf Hf Hf O O O O O Hf O O Hf O O O O Hf O O O Hf Hf O O O Hf O O O O In In O O O In O In In O In In O In O O O O O", "tags": "10001011101011000110110111110011001110110101000100010101111001010000100011221212111121222222212221121212211211221112122212211111111212221122122111111111111111111111", "positions_angstrom": [[9.527, 1.372, 11.509], [0.514, 7.755, 8.174], [7.578, 5.099, 6.212], [5.448, 2.96, 7.566], [0.092, 9.32, 11.103], [6.96, 9.418, 5.995], [0.025, 7.733, 13.562], [8.24, 2.378, 11.458], [2.558, 0.55, 9.657], [1.35, 4.02, 5.628], [3.242, 0.868, 13.926], [0.034, 3.964, 6.612], [1.05, 0.948, 10.02], [5.189, 9.108, 16.261], [3.249, 5.728, 5.858], [6.077, 6.374, 8.466], [7.47, 6.648, 5.638], [9.908, 6.075, 9.928], [9.921, 0.25, 10.339], [3.808, 7.034, 6.622], [4.495, 4.16, 11.543], [7.799, 2.782, 12.954], [5.039, 7.69, 5.793], [9.82, 0.458, 16.521], [1.744, 7.298, 11.896], [7.035, 1.63, 10.627], [2.826, 4.098, 17.915], [6.728, 6.234, 11.562], [6.71, 7.757, 7.899], [0.316, 5.029, 7.804], [7.013, 0.137, 9.921], [3.138, 10.307, 12.675], [4.504, 6.445, 7.996], [2.979, 3.756, 7.699], [2.999, 2.241, 19.901], [4.369, 9.264, 12.836], [0.122, 4.828, 12.154], [4.164, 3.02, 8.523], [9.414, 5.126, 11.158], [10.225, 1.556, 15.406], [4.05, 3.232, 5.375], [2.049, 6.192, 9.517], [5.555, 2.891, 5.96], [0.757, 8.558, 12.321], [9.461, 0.794, 8.806], [3.743, 1.508, 8.932], [9.966, 0.881, 7.276], [8.38, 9.898, 10.333], [0.534, 10.145, 6.964], [2.902, 4.169, 6.108], [2.411, 9.718, 8.703], [6.334, 6.285, 10.013], [6.595, 4.036, 5.448], [5.9, 4.92, 12.058], [0.008, 2.388, 7.0], [5.796, 9.707, 10.559], [6.175, 7.598, 12.22], [4.005, 7.732, 10.687], [1.697, 9.657, 13.092], [0.559, 6.25, 8.814], [9.084, 4.483, 6.046], [5.123, 8.618, 11.516], [1.488, 8.949, 7.618], [4.498, 3.791, 9.95], [8.576, 0.774, 6.466], [6.12, 1.372, 5.785], [6.996, 5.216, 7.747], [7.029, 0.372, 6.721], [2.823, 6.636, 10.853], [2.605, 8.134, 6.732], [6.599, 0.377, 8.345], [6.583, 7.89, 6.274], [6.9, 5.598, 18.413], [2.936, 8.967, 19.96], [6.528, 5.632, 23.617], [1.609, 0.384, 21.811], [4.281, 3.972, 19.514], [2.72, 9.131, 22.093], [5.3, 1.942, 16.09], [9.385, 3.882, 21.612], [7.587, 3.181, 15.729], [4.176, 7.214, 19.53], [9.503, 9.507, 15.966], [1.17, 5.649, 17.528], [4.085, 2.134, 23.581], [6.562, 8.869, 17.937], [0.133, 0.38, 23.198], [4.139, 0.384, 21.617], [9.334, 2.133, 23.572], [2.722, 2.133, 22.102], [7.97, 5.631, 22.089], [9.332, 5.636, 23.568], [6.529, 9.127, 23.617], [5.514, 2.282, 19.423], [1.276, 2.132, 23.625], [5.384, 0.378, 23.202], [4.136, 3.881, 21.618], [0.14, 5.652, 19.255], [0.214, 9.226, 19.657], [6.855, 3.879, 21.81], [9.508, 7.502, 19.395], [5.383, 7.378, 23.195], [2.56, 2.058, 16.245], [5.383, 3.88, 23.203], [7.971, 2.13, 22.094], [5.548, 4.121, 17.754], [2.806, 7.206, 17.973], [1.606, 3.882, 21.811], [5.451, 7.047, 17.75], [0.544, 0.4, 17.695], [9.383, 7.38, 21.606], [6.856, 0.38, 21.807], [5.412, 8.97, 19.534], [0.363, 7.659, 17.715], [9.556, 3.806, 19.48], [0.131, 3.881, 23.2], [6.78, 2.319, 17.52], [2.72, 5.633, 22.095], [1.275, 5.634, 23.619], [9.387, 0.385, 21.61], [5.546, 5.611, 19.877], [4.134, 7.379, 21.611], [6.528, 2.128, 23.621], [4.647, 0.478, 19.538], [8.246, 5.682, 19.981], [0.306, 3.627, 17.636], [1.785, 9.128, 18.314], [8.278, 2.094, 19.983], [8.638, 1.008, 17.53], [3.173, 0.364, 18.157], [2.302, 9.185, 16.197], [0.131, 7.381, 23.192], [8.178, 9.248, 19.72], [1.602, 7.382, 21.8], [4.086, 9.129, 23.567], [7.97, 9.13, 22.087], [1.785, 2.184, 18.238], [6.172, 0.354, 18.06], [6.854, 7.381, 21.8], [1.277, 9.128, 23.617], [9.482, 0.469, 19.507], [9.335, 9.132, 23.562], [4.084, 5.634, 23.572], [3.005, 5.594, 20.041], [8.267, 6.033, 11.916], [1.53, 1.928, 14.384], [4.026, 3.681, 16.169], [0.936, 3.825, 14.594], [0.298, 2.099, 19.654], [8.005, 7.334, 17.972], [6.189, 3.5, 13.94], [10.288, 5.75, 16.022], [9.584, 3.714, 15.727], [3.917, 0.3, 16.008], [8.698, 3.756, 10.66], [3.901, 7.468, 16.072], [0.437, 8.069, 15.572], [4.957, 4.946, 14.946], [1.093, 5.702, 13.664], [2.186, 6.478, 15.387], [8.109, 3.944, 18.098], [3.322, 5.326, 11.692], [4.432, 3.037, 12.673], [3.212, 0.286, 11.155]]}, "structure_after_r2SCAN": {"cell_angstrom": [10.5, 10.5, 29.0], "elements": "O O Si O O O O Si Si O O Si O O O Si O O Si Si Si O O Si O O O Si O O Si Si O O O O O Si Si O O O Si Si O O Si O O Si O O O O O O O O O Si O Si Si O O O O Si Si O O Si Hf O O O Hf Hf O O O Hf O Hf O Hf Hf O O Hf Hf O O O O Hf O O O O Hf Hf O Hf Hf O O O O O O O O O Hf Hf Hf Hf O O O O O Hf O O Hf O O O O Hf O O O Hf Hf O O O Hf O O O O In In O O O In O In In O In In O In O O O O O", "tags": "10001011101011000110110111110011001110110101000100010101111001010000100011221212111121222222212221121212211211221112122212211111111212221122122111111111111111111111", "positions_angstrom": [[9.589, 1.412, 11.456], [0.514, 7.755, 8.174], [7.578, 5.099, 6.212], [5.448, 2.96, 7.566], [0.191, 9.371, 10.76], [6.96, 9.418, 5.995], [-0.227, 7.993, 13.238], [8.267, 2.366, 11.381], [2.544, 0.579, 9.59], [1.35, 4.02, 5.628], [3.148, 1.027, 13.637], [0.034, 3.964, 6.612], [1.075, 1.092, 9.941], [5.097, 9.508, 15.8], [3.249, 5.728, 5.858], [6.077, 6.374, 8.466], [7.47, 6.648, 5.638], [9.999, 6.056, 10.019], [9.938, 0.303, 10.28], [3.808, 7.034, 6.622], [4.424, 4.252, 11.529], [7.834, 2.694, 12.884], [5.039, 7.69, 5.793], [9.774, 1.051, 16.04], [1.656, 7.338, 11.747], [7.042, 1.648, 10.575], [2.738, 4.636, 17.432], [6.677, 6.25, 11.556], [6.71, 7.757, 7.899], [0.316, 5.029, 7.804], [7.015, 0.14, 9.918], [3.064, 10.324, 12.566], [4.504, 6.445, 7.996], [2.979, 3.756, 7.699], [2.965, 2.802, 19.426], [4.27, 9.26, 12.816], [-0.074, 4.759, 12.357], [4.164, 3.02, 8.523], [9.372, 5.11, 11.187], [10.261, 2.129, 14.905], [4.05, 3.232, 5.375], [2.083, 6.199, 9.428], [5.555, 2.891, 5.96], [0.678, 8.64, 12.058], [9.461, 0.794, 8.806], [3.743, 1.508, 8.932], [9.966, 0.881, 7.276], [8.382, 9.939, 10.378], [0.534, 10.145, 6.964], [2.902, 4.169, 6.108], [2.411, 9.718, 8.703], [6.268, 6.274, 10.019], [6.595, 4.036, 5.448], [5.887, 4.9, 12.041], [0.008, 2.388, 7.0], [5.802, 9.74, 10.596], [6.098, 7.599, 12.212], [3.972, 7.82, 10.617], [1.608, 9.681, 12.926], [0.559, 6.25, 8.814], [9.084, 4.483, 6.046], [5.08, 8.652, 11.503], [1.488, 8.949, 7.618], [4.464, 3.772, 9.976], [8.576, 0.774, 6.466], [6.12, 1.372, 5.785], [6.996, 5.216, 7.747], [7.029, 0.372, 6.721], [2.814, 6.71, 10.754], [2.605, 8.134, 6.732], [6.599, 0.377, 8.345], [6.583, 7.89, 6.274], [6.859, 6.111, 17.939], [2.933, 9.498, 19.485], [6.505, 6.168, 23.115], [1.586, 0.92, 21.309], [4.229, 4.512, 19.002], [2.697, 9.667, 21.591], [5.262, 2.542, 15.536], [9.363, 4.418, 21.111], [7.546, 3.773, 15.346], [4.146, 7.754, 19.034], [9.454, 10.115, 15.459], [1.134, 6.18, 16.967], [4.063, 2.67, 23.08], [6.518, 9.378, 17.41], [0.11, 0.916, 22.696], [4.116, 0.92, 21.115], [9.311, 2.669, 23.071], [2.7, 2.669, 21.6], [7.947, 6.167, 21.587], [9.31, 6.172, 23.067], [6.506, 9.663, 23.116], [5.471, 2.786, 18.92], [1.254, 2.668, 23.123], [5.361, 0.914, 22.7], [4.113, 4.417, 21.116], [0.107, 6.195, 18.719], [0.18, 9.737, 19.155], [6.832, 4.415, 21.308], [9.482, 8.025, 18.861], [5.36, 7.914, 22.694], [2.62, 2.45, 15.887], [5.361, 4.416, 22.701], [7.949, 2.666, 21.593], [5.473, 4.645, 17.261], [2.806, 7.78, 17.468], [1.583, 4.418, 21.31], [5.451, 7.552, 17.307], [0.434, 0.984, 17.261], [9.36, 7.916, 21.104], [6.833, 0.916, 21.306], [5.411, 9.499, 19.032], [0.294, 8.166, 17.168], [9.536, 4.35, 18.995], [0.108, 4.417, 22.699], [6.704, 2.856, 17.114], [2.697, 6.169, 21.594], [1.252, 6.17, 23.117], [9.364, 0.921, 21.108], [5.515, 6.124, 19.406], [4.111, 7.915, 21.11], [6.506, 2.664, 23.12], [4.619, 0.961, 19.068], [8.227, 6.221, 19.482], [0.241, 4.113, 17.2], [1.748, 9.628, 17.826], [8.224, 2.605, 19.487], [8.573, 1.62, 17.006], [3.118, 0.861, 17.771], [2.106, 9.972, 15.811], [0.108, 7.917, 22.691], [8.143, 9.809, 19.194], [1.58, 7.918, 21.299], [4.063, 9.665, 23.066], [7.947, 9.666, 21.586], [1.731, 2.707, 17.801], [6.044, 0.866, 17.453], [6.831, 7.917, 21.298], [1.255, 9.664, 23.116], [9.439, 1.005, 19.013], [9.312, 9.668, 23.061], [4.061, 6.17, 23.071], [2.976, 6.136, 19.534], [8.217, 6.056, 11.879], [1.676, 2.438, 13.993], [3.802, 4.241, 15.58], [1.491, 4.365, 14.587], [0.262, 2.633, 19.236], [7.969, 7.853, 17.467], [6.194, 3.424, 13.753], [10.179, 6.1, 15.503], [9.597, 4.14, 15.302], [3.92, 0.739, 15.676], [8.687, 3.766, 10.608], [4.056, 7.676, 15.516], [0.494, 8.804, 15.059], [4.647, 5.834, 14.701], [0.932, 6.097, 13.556], [1.992, 7.186, 15.067], [8.043, 4.442, 17.669], [3.316, 5.444, 11.622], [4.236, 3.256, 12.78], [3.209, 0.222, 11.045]]}, "run_times": ["melt and quench of 2 cells with the learned potential PET-MAD, 64 runs (164 atoms): 2,241 to 4,167 s each on 4 vCPUs (AMD EPYC, Intel Xeon).", "r²SCAN relaxation, 127 runs (164 atoms): 98 to 1,196 s each on 16 vCPUs (AMD EPYC, Intel Xeon).", "HSE06 single point, 4 runs (164 atoms): 420 to 508 s each on 16 vCPUs (AMD EPYC)."]}